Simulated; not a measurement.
{"subject": "Diffusion of H along the Σ9 (221)[1-10] symmetric tilt boundary of Au (fcc)", "series": ["Solutes and the host's own atoms diffusing along the Σ9 (221)[1-10] symmetric tilt boundary of Au (fcc), in which the moving element changes", "Diffusion of H along grain boundaries of Au (fcc), in which the boundary changes", "Diffusion of H along the Σ9 (221)[1-10] symmetric tilt boundary of metals, in which the host changes"], "method": "Plane-wave PAW r²SCAN, at a cutoff of 510 eV, with no spin–orbit coupling, zero-point energy, tunnelling or entropy. The periodic cell has 114 sites and one defect, 8.7 Å from its images. Its size is fixed, as are the atoms at its second boundary, 13.4 Å away. The perfect crystal's cell has 108 sites, and meshes that are about as dense. A learned potential proposed the defect's forms and the hops between them, some of several atoms at once, within about 4.5 Å of the boundary. An optimiser of ours then relaxed on r²SCAN's forces the forms that might be lowest, and the forms and saddles of the lowest routes, aiming at 0.03 eV/Å, on 5 k-points and with a Gaussian smearing of 0.25 eV. Those runs had no spin. Hops in which atoms pass from site to site in a ring round the cell were left out. Each relaxed hop was traced from end to end, in steps that move no atom by more than about 0.7 Å, so a short one may have no points but its ends and its top. No frequencies were calculated. Each energy is a single point on 28 k-points, with a search for lower electronic states, extrapolated from a smearing of 0.15 eV. There the program solves a few k-points and interpolates to the rest, and the search's trials take a coarser mesh. The other methods are such single points on r²SCAN's deciding structures, on 28 k-points, scaled to their own volume of Au: PBEsol (480 eV, lengths × 0.9893) and RPBE (480 eV, lengths × 1.0183). Lengths, charges and moments are r²SCAN's. A route is a chain of hops that carries H on without end, at least partly along the named direction, and its migration barrier is its highest point over that defect's lowest form. Each activation energy counts from the lowest state in its own cell, so where the boundary binds the mover it can have a higher one than the crystal and still carry more. An activation energy adds the cost of forming that defect from the lowest state of H in the same cell, with the host's atoms taken from or given to the perfect crystal. H was made to travel only as an interstitial.", "known_errors": "In random cases without a gap, a second search, twice as hard and on another potential, changed the easiest direction's value by 0.03 eV on average (2% of the mean value), and by over 0.1 eV in 4 of 32, and the other direction's by 0.02 eV on average (1% of the mean value), and by over 0.1 eV in 3 of 32. In tests, mostly of metals' grain boundaries, a new search in a cell of about twice the area changed the easiest direction's value by 0.15 eV on average (8% of the mean value), and by over 0.1 eV in 7 of 12, and the other direction's by 0.13 eV on average (6% of the mean value), and by over 0.1 eV in 3 of 11. One ordered boundary or interface at 0 K isn't a real one, which is more disordered and has many routes.", "lab_check": "This sort missed its lab check, of activation energies in metals. Differences between guests in one metal were off by 0.41 eV, or 148% of their measured size. Differences between metals' self-diffusion were off by 0.50 eV, or 54% of their measured size. Most guests' measurements are of the triple product, which includes segregation, and were compared with the route's top over the guest in the perfect crystal. The median of three of our higher-energy boundaries stood for a polycrystal. Each was taken in its easiest direction, though a real polycrystal needs the harder ones too.", "clean_boundary": {"method": "r²SCAN", "crystal": "fcc", "sigma": 9, "disorientation_deg": 38.94, "energy_J_m2": 0.301, "excess_volume_A": 0.35, "work_of_separation_J_m2": 1.64, "roomiest_hole_radius_A": 2.25, "roomiest_hole_radius_in_the_bulk_A": 2.06, "repeat_in_coincidence_cells": 1, "found_by": "A search of 3,316 trials on interatomic potentials, ranked by the learned PET-MAD, varied the grains' slide, the boundary's number of atoms and its repeat, at the crystal's composition. r²SCAN relaxed the lowest candidates, and this is the lowest of those that ended soundly, or the simplest that ties with it."}, "in_the_perfect_crystal": [{"defect": "H on a site", "searched": {"PET-MAD": {"starts": 5, "forms": 1}, "r²SCAN": {"forms": 1}}, "forms": [{"form": "A", "H": {"neighbours_A": {"Au": [1.84, 1.84, 1.85]}, "next_atom_beyond_those_A": 3.34, "Voronoi_volume_A3": 14.7, "from_the_nearest_Au_site_A": 1.7, "Bader_charge_e": -0.03}, "over_the_lowest_form_eV": {"r²SCAN": 0.0}}], "lowest_form_over_the_lowest_state_of_H_here_eV": {"r²SCAN": 0.11, "PBEsol": 0.26, "RPBE": 0.02}}, {"defect": "H as an interstitial", "searched": {"PET-MAD": {"starts": 27, "forms": 3, "paths": 61}, "r²SCAN": {"forms": 1, "paths": 2, "further_tops_looked_at": 6}}, "forms": [{"form": "A", "H": {"neighbours_A": {"Au": [1.89, 1.9, 1.9, 1.9]}, "next_atom_beyond_those_A": 3.42, "Voronoi_volume_A3": 10.7, "Bader_charge_e": -0.04}, "over_the_lowest_form_eV": {"r²SCAN": 0.0}}], "lowest_form_over_the_lowest_state_of_H_here_eV": {"r²SCAN": 0.0, "PBEsol": 0.0, "RPBE": 0.0}, "main_hops": [{"hop": 1, "between_forms": ["A", "A"], "atoms_that_move_A": [["H", 2.06]], "H_at_the_top": {"neighbours_A": {"Au": [1.79, 1.8]}, "next_atom_beyond_those_A": 2.19, "Voronoi_volume_A3": 9.8, "Bader_charge_e": -0.01}, "top_over_its_two_ends_eV": {"r²SCAN": [0.17, 0.17]}, "top_over_the_lowest_form_eV": {"r²SCAN": 0.17}}], "lowest_route_in_any_direction": {"hops_in_a_repeat": 2, "repeat_A": 2.91, "highest_hop": 1, "migration_barrier_eV": {"r²SCAN": 0.17, "PBEsol": 0.12, "RPBE": 0.14}}}], "at_the_boundary": [{"defect": "H on a site", "searched": {"PET-MAD": {"starts": 22, "forms": 7}, "r²SCAN": {"forms": 7}}, "forms": [{"form": "A", "H": {"height_A": 4.28, "neighbours_A": {"Au": [1.84, 1.84, 1.85]}, "next_atom_beyond_those_A": 3.23, "Voronoi_volume_A3": 14.7, "from_the_nearest_Au_site_A": 1.75, "Bader_charge_e": -0.03}, "over_the_lowest_form_eV": {"r²SCAN": 0.0}}, {"form": "B", "H": {"height_A": 1.14, "neighbours_A": {"Au": [1.79, 1.86, 1.86]}, "next_atom_beyond_those_A": 2.87, "Voronoi_volume_A3": 15.1, "from_the_nearest_Au_site_A": 1.59, "Bader_charge_e": -0.03}, "over_the_lowest_form_eV": {"r²SCAN": 0.04}}, {"form": "C", "H": {"height_A": 1.92, "neighbours_A": {"Au": [1.74, 1.75]}, "next_atom_beyond_those_A": 2.96, "Voronoi_volume_A3": 16.7, "from_the_nearest_Au_site_A": 1.48, "Bader_charge_e": -0.01}, "over_the_lowest_form_eV": {"r²SCAN": 0.06}}], "lowest_form_over_the_lowest_state_of_H_here_eV": {"r²SCAN": 0.31, "PBEsol": 0.49, "RPBE": 0.15}}, {"defect": "H as an interstitial", "searched": {"PET-MAD": {"starts": 69, "forms": 25, "paths": 415}, "r²SCAN": {"forms": 10, "paths": 9, "further_tops_looked_at": 60}}, "forms": [{"form": "A", "H": {"height_A": 0.35, "neighbours_A": {"Au": [1.73, 1.77]}, "next_atom_beyond_those_A": 2.67, "Voronoi_volume_A3": 13.7, "Bader_charge_e": -0.01}, "over_the_lowest_form_eV": {"r²SCAN": 0.0}}, {"form": "B", "H": {"height_A": 1.54, "neighbours_A": {"Au": [1.8, 1.85, 1.87]}, "next_atom_beyond_those_A": 2.67, "Voronoi_volume_A3": 12.6, "Bader_charge_e": -0.03}, "over_the_lowest_form_eV": {"r²SCAN": 0.03}}, {"form": "C", "H": {"height_A": 0.14, "neighbours_A": {"Au": [1.86, 1.89, 1.94, 2.22]}, "next_atom_beyond_those_A": 3.21, "Voronoi_volume_A3": 12.4, "Bader_charge_e": -0.02}, "over_the_lowest_form_eV": {"r²SCAN": 0.05}}, {"form": "D", "H": {"height_A": 0.93, "neighbours_A": {"Au": [1.8, 1.85, 1.86]}, "next_atom_beyond_those_A": 2.88, "Voronoi_volume_A3": 12.6, "Bader_charge_e": -0.02}, "over_the_lowest_form_eV": {"r²SCAN": 0.06}}, {"form": "E", "H": {"height_A": 0.08, "neighbours_A": {"Au": [1.88, 1.97, 1.97, 1.98]}, "next_atom_beyond_those_A": 3.39, "Voronoi_volume_A3": 12.3, "Bader_charge_e": -0.03}, "over_the_lowest_form_eV": {"r²SCAN": 0.06}}], "lowest_form_over_the_lowest_state_of_H_here_eV": {"r²SCAN": 0.0, "PBEsol": 0.0, "RPBE": 0.0}, "main_hops": [{"hop": 1, "between_forms": ["A", "C"], "atoms_that_move_A": [["H", 1.54]], "H_at_the_top": {"height_A": 0.51, "neighbours_A": {"Au": [1.75, 2.03, 2.13]}, "next_atom_beyond_those_A": 2.63, "Voronoi_volume_A3": 13.1, "Bader_charge_e": -0.0}, "top_over_its_two_ends_eV": {"r²SCAN": [0.08, 0.03]}, "top_over_the_lowest_form_eV": {"r²SCAN": 0.08}}, {"hop": 2, "between_forms": ["A", "D"], "atoms_that_move_A": [["H", 1.73]], "H_at_the_top": {"height_A": 0.87, "neighbours_A": {"Au": [1.76, 1.78]}, "next_atom_beyond_those_A": 2.45, "Voronoi_volume_A3": 12.7, "Bader_charge_e": 0.0}, "top_over_its_two_ends_eV": {"r²SCAN": [0.11, 0.05]}, "top_over_the_lowest_form_eV": {"r²SCAN": 0.11}}, {"hop": 3, "between_forms": ["D", "C"], "atoms_that_move_A": [["H", 2.38]], "H_at_the_top": {"height_A": 0.01, "neighbours_A": {"Au": [1.8, 1.8]}, "next_atom_beyond_those_A": 2.25, "Voronoi_volume_A3": 11.3, "Bader_charge_e": 0.0}, "top_over_its_two_ends_eV": {"r²SCAN": [0.15, 0.15]}, "top_over_the_lowest_form_eV": {"r²SCAN": 0.21}}], "lowest_route_along_[1-10]": {"hops_in_a_repeat": 2, "repeat_A": {"[1-10]": 2.92, "[11-4]": 0.0}, "highest_hop": 2, "migration_barrier_eV": {"r²SCAN": 0.11, "PBEsol": 0.11, "RPBE": 0.1}}, "lowest_route_along_[11-4]": {"hops_in_a_repeat": 6, "repeat_A": {"[1-10]": 2.92, "[11-4]": 8.75}, "highest_hop": 3, "migration_barrier_eV": {"r²SCAN": 0.21, "PBEsol": 0.19, "RPBE": 0.17}}}], "result": {"in the perfect crystal": {"carried_in_r²SCAN_by": "H as an interstitial", "activation_energy_eV": {"r²SCAN": 0.17, "PBEsol": 0.12, "RPBE": 0.14}}, "along [1-10]": {"carried_in_r²SCAN_by": "H as an interstitial", "activation_energy_eV": {"r²SCAN": 0.11, "PBEsol": 0.11, "RPBE": 0.1}}, "along [11-4]": {"carried_in_r²SCAN_by": "H as an interstitial", "activation_energy_eV": {"r²SCAN": 0.21, "PBEsol": 0.19, "RPBE": 0.17}}, "segregation_energy_eV_negative_if_bound": {"r²SCAN": -0.3, "PBEsol": -0.35, "RPBE": -0.25}, "easiest_top_over_the_lowest_state_in_the_perfect_crystal_eV": {"r²SCAN": -0.19, "PBEsol": -0.24, "RPBE": -0.15}, "easiest_direction_less_the_perfect_crystal_eV": {"r²SCAN": -0.06, "PBEsol": -0.02, "RPBE": -0.04}, "agreement": "In r²SCAN the activation energy is lower along the boundary. In PBEsol and RPBE the difference is within 0.05 eV of zero. They span 0.04 eV, or 67% of the largest.", "with_the_segregation_energy_counted": {"about": "That difference plus the segregation energy is the change in the activation energy of the flux of H, while it's dilute and in equilibrium with the perfect crystal. A strongly bound one soon fills its sites, and then gains less.", "easiest_direction_less_the_perfect_crystal_eV": {"r²SCAN": -0.36, "PBEsol": -0.36, "RPBE": -0.29}, "agreement": "The methods agree on the sign. In r²SCAN, PBEsol and RPBE that flux has a lower activation energy along the boundary. They span 0.07 eV, or 19% of the largest."}, "log10_rates": {"about": "The common logarithm of (kT/h) exp(−E/kT), per second, with that activation energy as E. The prefactor is assumed, and entropies and correlation are left out, so it may be off by a few powers of ten.", "at_100_C": {"easiest direction": {"r²SCAN": 11.4, "PBEsol": 11.4, "RPBE": 11.5, "spread": 0.1}, "perfect crystal": {"r²SCAN": 10.6, "PBEsol": 11.3, "RPBE": 11.0, "spread": 0.7}}, "at_400_C": {"easiest direction": {"r²SCAN": 12.3, "PBEsol": 12.3, "RPBE": 12.4, "spread": 0.1}, "perfect crystal": {"r²SCAN": 11.9, "PBEsol": 12.2, "RPBE": 12.1, "spread": 0.3}}}}, "structures": {"of": "H as an interstitial, at the boundary, relaxed in r²SCAN", "cell_A": [[8.7493, 0.0, 0.0], [0.0, 8.7493, 0.0], [0.0, 0.0, 26.8131]], "boundary_at_z_A": 13.41, "symbols": "Au Au Au Au Au Au Au Au Au Au Au Au Au Au Au Au Au Au Au Au Au Au Au Au Au Au Au Au Au Au Au Au Au Au Au Au Au Au Au Au Au Au Au Au Au Au Au Au Au Au Au Au Au Au Au Au Au Au Au Au Au Au Au Au Au Au Au Au Au Au Au Au Au Au Au Au Au Au Au Au Au Au Au Au Au Au Au Au Au Au Au Au Au Au Au Au Au Au Au Au Au Au Au Au Au Au Au Au Au Au Au Au Au Au H", "lowest_form_A": [[2.19, 2.27, 0.62], [0.73, 4.65, 1.27], [2.19, 7.1, 1.82], [0.73, 2.72, 25.0], [2.19, 0.27, 25.54], [0.73, 6.65, 26.2], [5.1, 2.27, 0.62], [3.65, 4.65, 1.27], [5.1, 7.1, 1.82], [3.65, 2.72, 25.0], [5.1, 0.27, 25.54], [3.65, 6.65, 26.2], [8.02, 2.27, 0.62], [6.56, 4.65, 1.27], [8.02, 7.1, 1.82], [6.56, 2.72, 25.0], [8.02, 0.27, 25.54], [6.56, 6.65, 26.2], [0.73, 0.7, 2.5], [2.19, 3.14, 3.32], [0.73, 5.61, 3.97], [2.19, 8.03, 4.6], [0.73, 1.68, 5.32], [2.19, 4.14, 6.02], [0.73, 6.57, 6.69], [2.18, 0.25, 7.37], [0.73, 2.7, 8.05], [2.19, 5.12, 8.79], [0.73, 7.53, 9.41], [2.18, 1.25, 10.08], [0.74, 3.7, 10.84], [2.18, 6.06, 11.58], [0.72, 8.52, 12.13], [2.19, 2.13, 12.79], [0.73, 6.53, 14.02], [2.2, 4.13, 14.69], [0.74, 1.66, 15.23], [2.19, 8.06, 15.92], [0.74, 5.63, 16.74], [2.18, 3.16, 17.39], [0.73, 0.73, 18.02], [2.18, 7.08, 18.75], [0.73, 4.62, 19.45], [2.19, 2.19, 20.11], [0.73, 8.52, 20.79], [2.19, 6.06, 21.49], [0.73, 3.66, 22.21], [2.19, 1.24, 22.84], [0.73, 7.52, 23.5], [2.19, 5.07, 24.31], [3.64, 0.7, 2.5], [5.1, 3.14, 3.32], [3.65, 5.61, 3.98], [5.1, 8.03, 4.6], [3.64, 1.68, 5.33], [5.1, 4.14, 6.02], [3.64, 6.57, 6.7], [5.1, 0.25, 7.37], [3.64, 2.7, 8.07], [5.1, 5.12, 8.78], [3.64, 7.54, 9.42], [5.1, 1.25, 10.08], [3.64, 3.71, 10.91], [5.11, 6.06, 11.58], [3.64, 8.5, 12.13], [5.09, 2.13, 12.79], [3.64, 6.5, 14.01], [5.08, 4.13, 14.69], [3.64, 1.66, 15.23], [5.1, 8.06, 15.92], [3.64, 5.63, 16.74], [5.11, 3.15, 17.39], [3.64, 0.74, 18.02], [5.1, 7.08, 18.75], [3.65, 4.62, 19.44], [5.11, 2.19, 20.11], [3.64, 8.52, 20.79], [5.1, 6.06, 21.49], [3.64, 3.66, 22.21], [5.1, 1.24, 22.84], [3.65, 7.52, 23.5], [5.1, 5.07, 24.31], [6.56, 0.7, 2.5], [8.02, 3.14, 3.32], [6.56, 5.61, 3.97], [8.02, 8.03, 4.59], [6.56, 1.68, 5.32], [8.02, 4.14, 6.02], [6.56, 6.57, 6.69], [8.02, 0.24, 7.36], [6.56, 2.7, 8.05], [8.02, 5.12, 8.78], [6.55, 7.53, 9.41], [8.02, 1.24, 10.05], [6.54, 3.7, 10.84], [8.01, 6.07, 11.56], [6.56, 8.52, 12.13], [8.01, 2.11, 12.75], [6.55, 6.52, 14.02], [8.01, 4.15, 14.76], [6.55, 1.66, 15.23], [8.02, 8.07, 15.92], [6.55, 5.63, 16.75], [8.02, 3.15, 17.4], [6.56, 0.73, 18.02], [8.02, 7.08, 18.75], [6.56, 4.63, 19.45], [8.02, 2.19, 20.12], [6.56, 8.52, 20.79], [8.02, 6.06, 21.49], [6.56, 3.65, 22.21], [8.02, 1.24, 22.84], [6.56, 7.52, 23.5], [8.02, 5.07, 24.31], [-0.73, 3.85, 13.06]], "top_of_the_easiest_route_A": [[2.19, 2.27, 0.62], [0.73, 4.65, 1.27], [2.19, 7.1, 1.82], [0.73, 2.72, 25.0], [2.19, 0.27, 25.54], [0.73, 6.65, 26.2], [5.1, 2.27, 0.62], [3.65, 4.65, 1.27], [5.1, 7.1, 1.82], [3.65, 2.72, 25.0], [5.1, 0.27, 25.54], [3.65, 6.65, 26.2], [8.02, 2.27, 0.62], [6.56, 4.65, 1.27], [8.02, 7.1, 1.82], [6.56, 2.72, 25.0], [8.02, 0.27, 25.54], [6.56, 6.65, 26.2], [0.73, 0.7, 2.5], [2.19, 3.15, 3.32], [0.74, 5.62, 3.97], [2.19, 8.05, 4.6], [0.73, 1.7, 5.33], [2.19, 4.16, 6.02], [0.73, 6.61, 6.68], [2.19, 0.29, 7.37], [0.72, 2.74, 8.06], [2.19, 5.16, 8.78], [0.73, 7.57, 9.42], [2.18, 1.28, 10.08], [0.74, 3.75, 10.85], [2.16, 6.09, 11.59], [0.71, 8.56, 12.17], [2.18, 2.17, 12.79], [0.69, 6.52, 14.02], [2.14, 4.15, 14.69], [0.71, 1.68, 15.24], [2.16, 8.08, 15.92], [0.7, 5.65, 16.74], [2.17, 3.17, 17.4], [0.71, 0.75, 18.02], [2.16, 7.09, 18.75], [0.72, 4.63, 19.44], [2.17, 2.2, 20.12], [0.71, 8.52, 20.79], [2.18, 6.06, 21.49], [0.72, 3.66, 22.21], [2.18, 1.24, 22.84], [0.72, 7.52, 23.5], [2.19, 5.07, 24.31], [3.65, 0.7, 2.5], [5.11, 3.15, 3.32], [3.65, 5.62, 3.97], [5.1, 8.05, 4.6], [3.65, 1.7, 5.33], [5.1, 4.16, 6.02], [3.65, 6.6, 6.7], [5.11, 0.28, 7.38], [3.64, 2.74, 8.07], [5.1, 5.15, 8.79], [3.64, 7.57, 9.41], [5.09, 1.29, 10.09], [3.63, 3.74, 10.9], [5.08, 6.12, 11.58], [3.62, 8.53, 12.13], [5.03, 2.13, 12.82], [3.62, 6.52, 14.02], [5.05, 4.15, 14.71], [3.61, 1.69, 15.25], [5.07, 8.09, 15.92], [3.62, 5.65, 16.74], [5.09, 3.17, 17.4], [3.63, 0.75, 18.03], [5.08, 7.09, 18.75], [3.63, 4.64, 19.44], [5.09, 2.2, 20.12], [3.63, 8.52, 20.79], [5.09, 6.06, 21.49], [3.64, 3.66, 22.21], [5.09, 1.24, 22.84], [3.64, 7.52, 23.5], [5.1, 5.07, 24.31], [6.56, 0.7, 2.5], [8.02, 3.15, 3.32], [6.56, 5.62, 3.97], [8.02, 8.05, 4.59], [6.56, 1.71, 5.34], [8.02, 4.16, 6.01], [6.56, 6.61, 6.68], [8.02, 0.28, 7.37], [6.56, 2.75, 8.08], [8.03, 5.17, 8.76], [6.55, 7.57, 9.42], [8.02, 1.28, 10.07], [6.54, 3.79, 10.86], [8.02, 6.14, 11.55], [6.54, 8.56, 12.14], [8.07, 2.16, 12.79], [6.53, 6.53, 14.01], [7.98, 4.15, 14.74], [6.53, 1.68, 15.24], [7.99, 8.08, 15.92], [6.53, 5.65, 16.74], [8.0, 3.16, 17.4], [6.54, 0.74, 18.03], [8.0, 7.09, 18.75], [6.55, 4.64, 19.45], [8.01, 2.2, 20.12], [6.55, 8.52, 20.8], [8.01, 6.06, 21.49], [6.55, 3.66, 22.21], [8.01, 1.24, 22.84], [6.56, 7.52, 23.5], [8.02, 5.07, 24.31], [-1.7, 3.6, 12.53]]}, "run_times": ["search for forms and paths on the learned potential PET-MAD, 22 runs (108 to 115 atoms): 2 to 410 s each on 8 vCPUs (AMD EPYC, Intel Xeon).", "search for forms and paths on the learned potential PET-MAD (115 atoms): 1,518 s on 16 vCPUs (Intel Xeon).", "force constants on the learned potential PET-MAD, from which DFT's optimiser starts, 18 runs (114 to 115 atoms): 26 to 74 s each on 8 vCPUs (AMD EPYC, Intel Xeon).", "r²SCAN relaxations of forms, paths and saddles in the DFT code, 25 runs (114 to 115 atoms): 10 to 156 s each on one H100.", "r²SCAN single point, with a search for lower electronic states, in the DFT code, 14 runs (108 to 115 atoms): 38 to 58 s each on one H100.", "PBEsol stresses of the perfect crystal, for its lattice, in the DFT code (1 atoms): 5 s on 16 vCPUs (AMD EPYC).", "PBEsol single point, with a search for lower electronic states, in the DFT code, 9 runs (108 to 115 atoms): 22 to 30 s each on one H100.", "RPBE stresses of the perfect crystal, for its lattice, in the DFT code (1 atoms): 8 s on 16 vCPUs (AMD EPYC).", "RPBE single point, with a search for lower electronic states, in the DFT code, 9 runs (108 to 115 atoms): 17 to 27 s each on one H100.", "r²SCAN relaxations of forms, paths and saddles in the DFT code, 7 runs (108 to 109 atoms): 375 to 3,646 s each on 8 vCPUs (AMD EPYC, AMD EPYC 9755, Intel Xeon).", "r²SCAN single point, with a search for lower electronic states, in the DFT code, 2 runs (109 atoms): 302 to 389 s each on 16 vCPUs (AMD EPYC 9755, Intel Xeon 6975P-C).", "PBEsol single point, with a search for lower electronic states, in the DFT code, 2 runs (109 atoms): 173 to 196 s each on 16 vCPUs (AMD EPYC 9755).", "RPBE single point, with a search for lower electronic states, in the DFT code, 2 runs (109 atoms): 168 to 188 s each on 16 vCPUs (AMD EPYC 9755, Intel Xeon 6975P-C)."]}